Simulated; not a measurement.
{"material": "amorphous In₄₇Zn₂₇W₁₆Ga₁₀ oxide", "nominal_atomic_percent": {"Ga": 3.84, "In": 18.04, "O": 61.61, "W": 6.14, "Zn": 10.36}, "how_its_cells_were_made": "The learned potential PET-MAD-S 1.6 cooled 6 melts of about 100 atoms (starting temperature 3000 to 3400 K) at 66 to 76 K/ps, with its pressure corrected to DFT's, to 45% of their starting temperature, and then to 300 K in a few ps. VASP, in r²SCAN+rVV10 without spin, then relaxed each glass's atoms and volume at 0 K. Springs kept the hot anions from pairing. So fast a quench leaves more disorder than a real glass has, and the composition may really crystallise or unmix.", "cell": "Number 2 of 6. One cell's values scatter about the glass's.", "atoms_in_the_cell": {"Ga": 4, "In": 18, "O": 62, "W": 6, "Zn": 11}, "structure": {"method": "A learned potential's quench, last relaxed in r²SCAN+rVV10 by our DFT code.", "cubic_cell_side_angstrom": 10.986, "positions_angstrom": {"Ga": [[5.29, 2.26, 0.58], [2.65, 5.39, 3.9], [8.15, 3.37, 6.95], [8.85, 9.71, 10.04]], "In": [[4.81, 3.32, 3.44], [1.88, 8.44, 5.34], [1.17, 9.43, 8.46], [10.86, 8.99, 2.51], [0.04, 4.47, 5.53], [0.33, 2.85, 0.02], [7.63, 5.28, 4.33], [5.19, 7.49, 4.38], [9.7, 7.16, 6.92], [4.17, 10.05, 6.7], [8.19, 7.35, 1.53], [5.6, 5.35, 7.36], [5.88, 1.53, 8.17], [8.24, 3.98, 1.3], [4.37, 0.07, 3.5], [5.63, 8.3, 9.91], [3.55, 2.61, 6.35], [7.76, 0.35, 1.74]], "O": [[8.39, 10.14, 8.3], [7.69, 4.9, 7.83], [10.64, 9.32, 10.18], [3.07, 10.22, 4.89], [10.04, 3.49, 7.14], [1.41, 7.4, 9.28], [0.97, 4.51, 8.96], [0.07, 8.39, 4.44], [9.32, 5.71, 5.51], [9.43, 3.61, 10.41], [0.03, 10.91, 3.56], [9.96, 0.96, 6.27], [0.25, 2.63, 4.31], [3.4, 5.55, 7.44], [8.76, 9.41, 2.24], [6.58, 0.35, 6.51], [6.37, 4.46, 2.68], [4.74, 4.0, 0.29], [3.86, 9.23, 10.69], [10.8, 8.91, 6.99], [3.1, 5.63, 10.02], [10.8, 1.68, 9.09], [2.45, 2.96, 10.9], [4.84, 1.71, 4.81], [3.42, 4.04, 4.84], [7.82, 2.1, 8.24], [4.31, 9.01, 2.7], [0.43, 1.15, 1.34], [5.72, 9.05, 5.63], [10.39, 7.29, 1.3], [1.48, 2.9, 6.67], [7.6, 3.2, 5.22], [7.01, 7.44, 3.34], [5.06, 7.32, 0.82], [5.86, 5.78, 5.35], [6.51, 10.93, 3.36], [1.86, 10.84, 9.78], [8.92, 5.48, 2.63], [0.86, 5.39, 3.88], [8.39, 9.73, 5.47], [0.82, 6.14, 6.82], [2.59, 6.77, 1.33], [2.74, 8.62, 7.23], [3.17, 7.07, 4.39], [1.02, 4.78, 0.84], [9.63, 6.53, 9.01], [5.19, 1.14, 10.14], [4.41, 1.67, 2.09], [5.81, 6.5, 9.04], [7.12, 2.25, 0.94], [10.11, 3.12, 1.91], [7.62, 8.49, 10.67], [7.67, 7.8, 7.15], [5.72, 9.59, 8.22], [1.79, 9.31, 1.52], [3.9, 0.89, 7.66], [8.77, 1.38, 3.34], [8.73, 0.31, 10.93], [7.52, 5.72, 0.31], [1.32, 0.27, 7.19], [3.44, 4.69, 2.34], [5.14, 3.34, 7.45]], "W": [[10.52, 1.65, 3.04], [2.86, 4.65, 0.5], [0.23, 1.65, 7.32], [7.28, 9.57, 6.98], [3.42, 8.35, 1.24], [1.9, 5.89, 8.32]], "Zn": [[10.76, 7.33, 10.41], [8.72, 1.86, 9.85], [10.32, 10.1, 5.44], [0.82, 10.59, 0.3], [7.69, 6.15, 9.38], [7.5, 9.27, 3.84], [5.7, 5.54, 1.07], [6.93, 1.39, 4.88], [3.49, 0.56, 9.66], [9.87, 4.6, 8.8], [10.84, 5.55, 2.27]]}}, "density": {"method": "The volume that VASP's r²SCAN+rVV10 gave after the learned potential's quench.", "known_error": "It was 4% from the measured density (root mean square) in 45 oxide glasses and dense films.", "g_per_cm3": 6.46}, "thermal_conductivity": {"method": "Calculated by the harmonic theory of Allen and Feldman, in r²SCAN+rVV10 without spin, by our plane-wave PAW DFT code. That relaxed the cell's atoms again at its volume, to 0.003 eV/Å, and found its force constants by perturbation theory, at 500 eV and Γ. They were interpolated to 4×4×4 wavevectors, with the long-ranged forces of the Born charges. A mode's diffusivity sums its couplings to the others by the heat flux, and we gave that sum's delta function a Gaussian's standard deviation of 0.97 meV, which is four spacings of the lower half of the modes. The modes have Bose–Einstein statistics, and the structure is frozen at every temperature. Anharmonicity, the long free paths of sound waves, any electrons' heat and a film's interfaces are left out.", "known_error": "It usually reads low, and it failed its check on films. For about 55 bulk oxide glasses at room temperature, it gave a median 0.8 of the measured value, and 0.65 to 1.1 for eight in ten. About a quarter of those were measured as diffusivities, which we multiplied by our own heat capacities. For 19 oxide and nitride films the median was 0.8 too, but that range was 0.5 to 1.6, and it predicted the changes between one laboratory's films no better than assuming none. In–Zn and In–Ga–Zn oxides read 0.45 to 0.75, and no oxide of Hf or Zr could be checked. Other temperatures are nearly unchecked, and the cold values can be much lower still, as Si₃N₄'s was at 100 K.", "at_300_k_w_per_m_k": 0.672, "along_x_y_and_z_at_300_k_w_per_m_k": [0.66, 0.686, 0.672], "by_temperature_w_per_m_k": {"100 K": 0.397, "150 K": 0.51, "200 K": 0.585, "250 K": 0.637, "300 K": 0.672, "400 K": 0.717, "500 K": 0.741, "600 K": 0.756}}, "dielectric_response": {"method": "Perturbation theory in r²SCAN+rVV10 by our DFT code, on a shifted 2×2×2 mesh, with the ions' part from the harmonic modes at Γ. One soft mode can dominate that part in a cell.", "known_error": "These weren't themselves checked against measurements. In 356 oxide cells both constants were a median 2% above those of a method in VASP, whose static constant erred by about 25% against measured oxides. That one was 1.6 to 1.8 times too high for five of nine films with much La or Zr, and only 0.4 to 0.6 of the four highest measured constants, those of Nb₂O₅, SrTa₂O₆, LaLuO₃ and a bismuth borate.", "electronic_dielectric_constant": 4.23, "static_dielectric_constant": 16.1, "mean_born_charges_e": {"Ga": 2.94, "In": 3.32, "O": -2.11, "W": 5.79, "Zn": 2.21}}, "run_times": ["r²SCAN+rVV10 relaxation, perturbation theory with a field and Allen–Feldman sums in our DFT code (101 atoms): 566 s on 16 vCPUs (AMD EPYC)."]}